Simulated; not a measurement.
{"material": "amorphous Ga₀.₆Al₀.₄O₁.₅ on GaN", "family": "amorphous insulators on GaN and silicon carbide", "design": {"channel": "GaN", "host": "Ga", "guest": "Al", "share": 0.4, "nitrogen": 0}, "what": "one periodic stack of amorphous Ga₀.₆Al₀.₄O₁.₅ and GaN(0001), with two interfaces", "formula": "Al21Ga151H18N120O87", "method": "Quenched from the melt with the learned potential PET-MAD, and partly relaxed in r²SCAN with the channel's inner planes held. The barriers use this stack's line-up, HSE06 edges for the channel, and dielectric-dependent PBE0 edges for the vibrating glass. The channel is two mirrored halves, whose backs are capped with hydrogen and face each other across a gap.", "check_against_measurements": {"summary": "Barriers for holes were compared with 18 photoemission values from three groups, mostly of simple oxides on GaN. A change of insulator within one group's values was 0.63 eV off, against 1.03 eV for predicting no change, but among the metal oxides alone it was hardly better than predicting no change. Barriers for electrons failed the same check (1.6 eV off, no better than no change), and oxynitrides, the interface's own dipole and the other properties are unchecked.", "properties": {"barrier for holes": {"bar": "missed, with an error in a change of 0.63 eV, where 0.5 was allowed and predicting no change gives 1.03", "least_change_taken_as_resolved": "0.65 eV"}}, "failed": {"barrier for electrons": "an error in a change of 1.63 eV, against a bar of 0.50 and 1.60 for predicting no change"}}, "known_limit": "Against 12 measured cases on GaN and SiC, ten of this method's conduction edges were within about 0.8 eV, as often high as low. MgO's was about 3 eV too low, and that of an oxide of Al and Ti 1.5 eV too high. So a change in the barrier for electrons between insulators was no better than predicting none.", "caveats": ["By our own rule, a cell is partly crystallised if its cations' strongest Bragg peak is over half a perfect crystal's. Glassy ones have 0.15 to 0.4 of it, and some lie between.", "The hybrid's gaps of these glasses can miss those of real films by about 2 eV either way. Silica's is 9.9 eV against a measured 8.9 (Afanas'ev and Stesmans, 2000), and MgO's barriers on GaN are 2.3 eV for holes and 0.1 for electrons, against a measured 1.2 and 2.8 (Supardan and colleagues, 2019)."], "against_photoemission": "This very pair wasn't compared. In the check's Ga₂O₃ on GaN, the insulator's conduction edge over the channel's valence edge is 0.38 eV below one group's measured value, and the barrier for holes is within 0.1 eV of one group's measured value. This design may miss by another amount.", "quench_ps": 13.8, "partly_crystallised": false, "strongest_bragg_peak_of_the_cations": 0.178, "barriers_ev": {"electrons": 0.625, "holes": 1.604}, "r2scan_gap_at_one_k_point_ev": 2.424, "largest_force_left_ev_angstrom": 0.119, "structure_from_learned_potential": {"lattice_angstrom": [[9.567, 5.524, 0.0], [-9.567, 5.524, 0.0], [0.0, 0.0, 46.02]], "sites_fractional": [["Ga", 0.9996, 0.4965, 0.6089], ["Ga", 0.169, 0.8346, 0.6081], ["Ga", 0.9989, 0.997, 0.6108], ["Ga", 0.1633, 0.329, 0.61], ["Ga", 0.3311, 0.6598, 0.6072], ["Ga", 0.3411, 0.1665, 0.61], ["Ga", 0.5032, 0.4954, 0.6071], ["Ga", 0.665, 0.8303, 0.6087], ["Ga", 0.4968, 0.9957, 0.6089], ["Ga", 0.6689, 0.3326, 0.6111], ["Ga", 0.8442, 0.6654, 0.6134], ["Ga", 0.8287, 0.1606, 0.6094], ["N", 0.1665, 0.6655, 0.5953], ["N", 0.3359, 0.0003, 0.5944], ["N", 0.1693, 0.1636, 0.5976], ["N", 0.3324, 0.4914, 0.5945], ["N", 0.4977, 0.8293, 0.5948], ["N", 0.5042, 0.3312, 0.5949], ["N", 0.6742, 0.6663, 0.5972], ["N", 0.833, 0.9964, 0.5958], ["N", 0.6651, 0.1646, 0.5964], ["N", 0.8339, 0.4984, 0.5962], ["N", 0.0003, 0.8336, 0.5959], ["N", 0.9958, 0.3271, 0.5953], ["Ga", 0.1664, 0.6667, 0.553], ["Ga", 0.3339, 0.0004, 0.5528], ["Ga", 0.1672, 0.1662, 0.5541], ["Ga", 0.3329, 0.4983, 0.5526], ["Ga", 0.4997, 0.8331, 0.5528], ["Ga", 0.5007, 0.3325, 0.553], ["Ga", 0.669, 0.6671, 0.5539], ["Ga", 0.8337, 0.9997, 0.5533], ["Ga", 0.6666, 0.1671, 0.5536], ["Ga", 0.833, 0.5003, 0.5538], ["Ga", 0.9992, 0.8331, 0.5537], ["Ga", 0.9994, 0.3325, 0.5532], ["N", 0.0, 0.5, 0.5393], ["N", 0.1667, 0.8333, 0.5393], ["N", 0.0, 0.0, 0.5393], ["N", 0.1667, 0.3333, 0.5393], ["N", 0.3333, 0.6667, 0.5393], ["N", 0.3333, 0.1667, 0.5393], ["N", 0.5, 0.5, 0.5393], ["N", 0.6667, 0.8333, 0.5393], ["N", 0.5, 0.0, 0.5393], ["N", 0.6667, 0.3333, 0.5393], ["N", 0.8333, 0.6667, 0.5393], ["N", 0.8333, 0.1667, 0.5393], ["Ga", 0.0, 0.5, 0.4968], ["Ga", 0.1667, 0.8333, 0.4968], ["Ga", 0.0, 0.0, 0.4968], ["Ga", 0.1667, 0.3333, 0.4968], ["Ga", 0.3333, 0.6667, 0.4968], ["Ga", 0.3333, 0.1667, 0.4968], ["Ga", 0.5, 0.5, 0.4968], ["Ga", 0.6667, 0.8333, 0.4968], ["Ga", 0.5, 0.0, 0.4968], ["Ga", 0.6667, 0.3333, 0.4968], ["Ga", 0.8333, 0.6667, 0.4968], ["Ga", 0.8333, 0.1667, 0.4968], ["N", 0.1667, 0.6667, 0.4829], ["N", 0.3333, 1.0, 0.4829], ["N", 0.1667, 0.1667, 0.4829], ["N", 0.3333, 0.5, 0.4829], ["N", 0.5, 0.8333, 0.4829], ["N", 0.5, 0.3333, 0.4829], ["N", 0.6667, 0.6667, 0.4829], ["N", 0.8333, 1.0, 0.4829], ["N", 0.6667, 0.1667, 0.4829], ["N", 0.8333, 0.5, 0.4829], ["N", 0.0, 0.8333, 0.4829], ["N", 1.0, 0.3333, 0.4829], ["Ga", 0.1667, 0.6667, 0.4404], ["Ga", 0.3333, 1.0, 0.4404], ["Ga", 0.1667, 0.1667, 0.4404], ["Ga", 0.3333, 0.5, 0.4404], ["Ga", 0.5, 0.8333, 0.4404], ["Ga", 0.5, 0.3333, 0.4404], ["Ga", 0.6667, 0.6667, 0.4404], ["Ga", 0.8333, 1.0, 0.4404], ["Ga", 0.6667, 0.1667, 0.4404], ["Ga", 0.8333, 0.5, 0.4404], ["Ga", 0.0, 0.8333, 0.4404], ["Ga", 1.0, 0.3333, 0.4404], ["N", 0.0, 0.5, 0.4265], ["N", 0.1667, 0.8333, 0.4265], ["N", 0.0, 0.0, 0.4265], ["N", 0.1667, 0.3333, 0.4265], ["N", 0.3333, 0.6667, 0.4265], ["N", 0.3333, 0.1667, 0.4265], ["N", 0.5, 0.5, 0.4265], ["N", 0.6667, 0.8333, 0.4265], ["N", 0.5, 0.0, 0.4265], ["N", 0.6667, 0.3333, 0.4265], ["N", 0.8333, 0.6667, 0.4265], ["N", 0.8333, 0.1667, 0.4265], ["Ga", 0.0, 0.5, 0.3839], ["Ga", 0.1667, 0.8333, 0.3839], ["Ga", 0.0, 0.0, 0.3839], ["Ga", 0.1667, 0.3333, 0.3839], ["Ga", 0.3333, 0.6667, 0.3839], ["Ga", 0.3333, 0.1667, 0.3839], ["Ga", 0.5, 0.5, 0.3839], ["Ga", 0.6667, 0.8333, 0.3839], ["Ga", 0.5, 0.0, 0.3839], ["Ga", 0.6667, 0.3333, 0.3839], ["Ga", 0.8333, 0.6667, 0.3839], ["Ga", 0.8333, 0.1667, 0.3839], ["N", 0.1667, 0.6667, 0.37], ["N", 0.3333, 1.0, 0.37], ["N", 0.1667, 0.1667, 0.37], ["N", 0.3333, 0.5, 0.37], ["N", 0.5, 0.8333, 0.37], ["N", 0.5, 0.3333, 0.37], ["N", 0.6667, 0.6667, 0.37], ["N", 0.8333, 1.0, 0.37], ["N", 0.6667, 0.1667, 0.37], ["N", 0.8333, 0.5, 0.37], ["N", 0.0, 0.8333, 0.37], ["N", 1.0, 0.3333, 0.37], ["H", 0.3333, 1.0, 0.3479], ["H", 0.1667, 0.1667, 0.3479], ["H", 0.3333, 0.5, 0.3479], ["H", 0.5, 0.8333, 0.3479], ["H", 0.6667, 0.6667, 0.3479], ["H", 0.6667, 0.1667, 0.3479], ["H", 0.8333, 0.5, 0.3479], ["H", 0.0, 0.8333, 0.3479], ["H", 1.0, 0.3333, 0.3479], ["Ga", 0.0057, 0.5028, 0.0021], ["Ga", 0.1734, 0.835, 0.0002], ["Ga", 0.0085, 0.0072, 0.0012], ["Ga", 0.1711, 0.3406, 0.9976], ["Ga", 0.3385, 0.6728, 0.9992], ["Ga", 0.3355, 0.1684, 0.0005], ["Ga", 0.5028, 0.5018, 0.9992], ["Ga", 0.6665, 0.8347, 0.0013], ["Ga", 0.5034, 0.0036, 0.0004], ["Ga", 0.6716, 0.333, 0.0002], ["Ga", 0.8426, 0.6766, 0.9954], ["Ga", 0.836, 0.1695, 0.0023], ["N", 0.1719, 0.6687, 0.0147], ["N", 0.3355, 0.0024, 0.0146], ["N", 0.172, 0.175, 0.0136], ["N", 0.3363, 0.5047, 0.0135], ["N", 0.5025, 0.837, 0.0145], ["N", 0.5044, 0.3346, 0.0132], ["N", 0.6749, 0.6703, 0.0123], ["N", 0.8381, 0.0015, 0.0142], ["N", 0.6694, 0.167, 0.0153], ["N", 0.8362, 0.507, 0.0124], ["N", 0.0055, 0.8377, 0.0128], ["N", 0.0044, 0.3351, 0.0145], ["Ga", 0.1681, 0.6671, 0.0567], ["Ga", 0.3335, 0.0001, 0.0565], ["Ga", 0.1678, 0.1687, 0.0562], ["Ga", 0.3334, 0.5006, 0.0557], ["Ga", 0.4998, 0.8336, 0.0565], ["Ga", 0.5006, 0.3336, 0.0559], ["Ga", 0.6684, 0.6667, 0.0555], ["Ga", 0.834, 0.0001, 0.0567], ["Ga", 0.6665, 0.1664, 0.057], ["Ga", 0.8333, 0.5016, 0.0556], ["Ga", 0.0002, 0.833, 0.0558], ["Ga", 0.0016, 0.3337, 0.0566], ["N", 0.0, 0.5, 0.0703], ["N", 0.1667, 0.8333, 0.0703], ["N", 0.0, 0.0, 0.0703], ["N", 0.1667, 0.3333, 0.0703], ["N", 0.3333, 0.6667, 0.0703], ["N", 0.3333, 0.1667, 0.0703], ["N", 0.5, 0.5, 0.0703], ["N", 0.6667, 0.8333, 0.0703], ["N", 0.5, 0.0, 0.0703], ["N", 0.6667, 0.3333, 0.0703], ["N", 0.8333, 0.6667, 0.0703], ["N", 0.8333, 0.1667, 0.0703], ["Ga", 0.0, 0.5, 0.1129], ["Ga", 0.1667, 0.8333, 0.1129], ["Ga", 0.0, 0.0, 0.1129], ["Ga", 0.1667, 0.3333, 0.1129], ["Ga", 0.3333, 0.6667, 0.1129], ["Ga", 0.3333, 0.1667, 0.1129], ["Ga", 0.5, 0.5, 0.1129], ["Ga", 0.6667, 0.8333, 0.1129], ["Ga", 0.5, 0.0, 0.1129], ["Ga", 0.6667, 0.3333, 0.1129], ["Ga", 0.8333, 0.6667, 0.1129], ["Ga", 0.8333, 0.1667, 0.1129], ["N", 0.1667, 0.6667, 0.1268], ["N", 0.3333, 1.0, 0.1268], ["N", 0.1667, 0.1667, 0.1268], ["N", 0.3333, 0.5, 0.1268], ["N", 0.5, 0.8333, 0.1268], ["N", 0.5, 0.3333, 0.1268], ["N", 0.6667, 0.6667, 0.1268], ["N", 0.8333, 1.0, 0.1268], ["N", 0.6667, 0.1667, 0.1268], ["N", 0.8333, 0.5, 0.1268], ["N", 0.0, 0.8333, 0.1268], ["N", 1.0, 0.3333, 0.1268], ["Ga", 0.1667, 0.6667, 0.1693], ["Ga", 0.3333, 1.0, 0.1693], ["Ga", 0.1667, 0.1667, 0.1693], ["Ga", 0.3333, 0.5, 0.1693], ["Ga", 0.5, 0.8333, 0.1693], ["Ga", 0.5, 0.3333, 0.1693], ["Ga", 0.6667, 0.6667, 0.1693], ["Ga", 0.8333, 1.0, 0.1693], ["Ga", 0.6667, 0.1667, 0.1693], ["Ga", 0.8333, 0.5, 0.1693], ["Ga", 0.0, 0.8333, 0.1693], ["Ga", 1.0, 0.3333, 0.1693], ["N", 0.0, 0.5, 0.1832], ["N", 0.1667, 0.8333, 0.1832], ["N", 0.0, 0.0, 0.1832], ["N", 0.1667, 0.3333, 0.1832], ["N", 0.3333, 0.6667, 0.1832], ["N", 0.3333, 0.1667, 0.1832], ["N", 0.5, 0.5, 0.1832], ["N", 0.6667, 0.8333, 0.1832], ["N", 0.5, 0.0, 0.1832], ["N", 0.6667, 0.3333, 0.1832], ["N", 0.8333, 0.6667, 0.1832], ["N", 0.8333, 0.1667, 0.1832], ["Ga", 0.0, 0.5, 0.2257], ["Ga", 0.1667, 0.8333, 0.2257], ["Ga", 0.0, 0.0, 0.2257], ["Ga", 0.1667, 0.3333, 0.2257], ["Ga", 0.3333, 0.6667, 0.2257], ["Ga", 0.3333, 0.1667, 0.2257], ["Ga", 0.5, 0.5, 0.2257], ["Ga", 0.6667, 0.8333, 0.2257], ["Ga", 0.5, 0.0, 0.2257], ["Ga", 0.6667, 0.3333, 0.2257], ["Ga", 0.8333, 0.6667, 0.2257], ["Ga", 0.8333, 0.1667, 0.2257], ["N", 0.1667, 0.6667, 0.2397], ["N", 0.3333, 1.0, 0.2397], ["N", 0.1667, 0.1667, 0.2397], ["N", 0.3333, 0.5, 0.2397], ["N", 0.5, 0.8333, 0.2397], ["N", 0.5, 0.3333, 0.2397], ["N", 0.6667, 0.6667, 0.2397], ["N", 0.8333, 1.0, 0.2397], ["N", 0.6667, 0.1667, 0.2397], ["N", 0.8333, 0.5, 0.2397], ["N", 0.0, 0.8333, 0.2397], ["N", 1.0, 0.3333, 0.2397], ["H", 0.3333, 1.0, 0.2618], ["H", 0.1667, 0.1667, 0.2618], ["H", 0.3333, 0.5, 0.2618], ["H", 0.5, 0.8333, 0.2618], ["H", 0.6667, 0.6667, 0.2618], ["H", 0.6667, 0.1667, 0.2618], ["H", 0.8333, 0.5, 0.2618], ["H", 0.0, 0.8333, 0.2618], ["H", 1.0, 0.3333, 0.2618], ["O", 0.4484, 0.4482, 0.7429], ["Ga", 0.6815, 0.133, 0.8382], ["O", 0.4895, 0.987, 0.6497], ["O", 0.6389, 0.4562, 0.8704], ["O", 0.6137, 0.699, 0.854], ["Ga", 0.6155, 0.8105, 0.9245], ["Ga", 0.7404, 0.3391, 0.6865], ["O", 0.9386, 0.1874, 0.7048], ["Ga", 0.9866, 0.1405, 0.8247], ["O", 0.8013, 0.1166, 0.6499], ["O", 0.2532, 0.5021, 0.9086], ["Ga", 0.1616, 0.3502, 0.7763], ["Ga", 0.9776, 0.1586, 0.6671], ["Al", 0.5038, 0.074, 0.7219], ["O", 0.1204, 0.3201, 0.6496], ["O", 0.3657, 0.6968, 0.9586], ["O", 0.8653, 0.6859, 0.8279], ["Ga", 0.5596, 0.9717, 0.7847], ["Ga", 0.9445, 0.3117, 0.8734], ["Al", 0.0272, 0.0967, 0.7503], ["O", 0.202, 0.2073, 0.9111], ["Ga", 0.0459, 0.8805, 0.6709], ["Ga", 0.4925, 0.6416, 0.6612], ["O", 0.3852, 0.6313, 0.7944], ["O", 0.3621, 0.6825, 0.865], ["O", 0.1753, 0.7147, 0.9116], ["O", 0.6748, 0.2924, 0.9612], ["O", 0.8462, 0.9844, 0.7452], ["O", 0.6199, 0.3976, 0.7011], ["O", 0.6531, 0.1525, 0.6974], ["O", 0.3231, 0.1483, 0.9602], ["Ga", 0.7531, 0.8223, 0.7677], ["O", 0.3234, 0.6083, 0.6458], ["O", 0.1324, 0.9132, 0.802], ["Ga", 0.0255, 0.6495, 0.9402], ["O", 0.5613, 0.3155, 0.9153], ["O", 0.0288, 0.5006, 0.8617], ["Ga", 0.0139, 0.8976, 0.8323], ["O", 0.8899, 0.7121, 0.9537], ["Ga", 0.2163, 0.7722, 0.7154], ["Ga", 0.3072, 0.4844, 0.8225], ["Ga", 0.1886, 0.5987, 0.8856], ["Ga", 0.2664, 0.6938, 0.775], ["O", 0.3566, 0.3134, 0.6932], ["O", 0.8489, 0.1709, 0.9618], ["O", 0.114, 0.4034, 0.8158], ["O", 0.1912, 0.8814, 0.6465], ["Al", 0.7835, 0.5834, 0.793], ["O", 0.9824, 0.9978, 0.6523], ["O", 0.6159, 0.945, 0.8486], ["Al", 0.0111, 0.379, 0.7231], ["Ga", 0.263, 0.1471, 0.7188], ["O", 0.8732, 0.4671, 0.8024], ["O", 0.6884, 0.8765, 0.9619], ["Ga", 0.5268, 0.2619, 0.8761], ["O", 0.6569, 0.1568, 0.7998], ["O", 0.3306, 0.3854, 0.7926], ["O", 0.8627, 0.4896, 0.9193], ["O", 0.0013, 0.4935, 0.9622], ["Ga", 0.7737, 0.3189, 0.7759], ["O", 0.6427, 0.9175, 0.7012], ["O", 0.6222, 0.8206, 0.6486], ["O", 0.4478, 0.6034, 0.6989], ["Al", 0.1658, 0.5038, 0.6667], ["O", 0.1137, 0.0031, 0.7441], ["O", 0.8725, 0.2046, 0.8402], ["Al", 0.5011, 0.3486, 0.6688], ["Al", 0.0311, 0.5072, 0.8217], ["O", 0.1766, 0.8074, 0.9609], ["O", 0.1149, 0.852, 0.8568], ["O", 0.1227, 0.4681, 0.7557], ["O", 0.5237, 0.6307, 0.9111], ["Al", 0.4814, 0.5531, 0.7756], ["O", 0.3581, 0.0129, 0.9158], ["O", 0.0969, 0.2911, 0.8754], ["Al", 0.6352, 0.9831, 0.6661], ["O", 0.0144, 0.498, 0.6483], ["O", 0.5918, 0.026, 0.747], ["O", 0.3676, 0.9472, 0.7012], ["O", 0.9305, 0.2838, 0.9133], ["O", 0.5026, 0.8736, 0.909], ["O", 0.0236, 0.1653, 0.7851], ["O", 0.67, 0.3565, 0.6509], ["Al", 0.9038, 0.8151, 0.9204], ["O", 0.5878, 0.709, 0.7509], ["O", 0.3574, 0.4305, 0.8569], ["Ga", 0.7426, 0.6354, 0.8572], ["Al", 0.4542, 0.5915, 0.8758], ["Ga", 0.8489, 0.3387, 0.9431], ["Al", 0.9982, 0.6138, 0.6761], ["Ga", 0.246, 0.9713, 0.883], ["O", 0.6687, 0.8915, 0.7949], ["O", 0.9176, 0.451, 0.7003], ["O", 0.6877, 0.4204, 0.7641], ["O", 0.1687, 0.431, 0.7012], ["O", 0.8032, 0.6743, 0.8967], ["O", 0.9121, 0.6878, 0.6515], ["O", 0.4849, 0.0054, 0.9607], ["Ga", 0.4895, 0.1641, 0.9418], ["Ga", 0.7651, 0.0838, 0.7257], ["O", 0.2055, 0.0383, 0.6866], ["O", 0.499, 0.5108, 0.9605], ["O", 0.1754, 0.6557, 0.6844], ["O", 0.1409, 0.7404, 0.7532], ["O", 0.3675, 0.9352, 0.8566], ["Ga", 0.2449, 0.8582, 0.8238], ["Al", 0.4665, 0.8694, 0.8713], ["O", 0.6586, 0.2139, 0.8692], ["O", 0.4021, 0.1805, 0.6486], ["O", 0.0155, 0.036, 0.9597], ["O", 0.0834, 0.9269, 0.9136], ["Al", 0.3196, 0.4242, 0.7141], ["Al", 0.5541, 0.3727, 0.7371], ["Ga", 0.0671, 0.8449, 0.7649], ["O", 0.8155, 0.9168, 0.9167], ["O", 0.514, 0.495, 0.6478], ["Al", 0.2238, 0.2382, 0.8696], ["O", 0.8685, 0.9373, 0.8307], ["O", 0.6293, 0.5932, 0.797], ["O", 0.1916, 0.3703, 0.9576], ["Al", 0.7125, 0.4876, 0.9071], ["O", 0.3553, 0.7461, 0.7376], ["O", 0.1622, 0.6715, 0.8116], ["Al", 0.1726, 0.0762, 0.9367], ["Ga", 0.1191, 0.3167, 0.9184], ["Ga", 0.3433, 0.8504, 0.9376], ["O", 0.378, 0.8853, 0.7937], ["Ga", 0.5124, 0.7614, 0.7219], ["Al", 0.3388, 0.0096, 0.6662], ["O", 0.8725, 0.7465, 0.7707], ["Al", 0.6842, 0.8489, 0.8311], ["Ga", 0.3669, 0.5375, 0.9429], ["O", 0.1196, 0.1145, 0.8418], ["O", 0.0326, 0.7596, 0.7005], ["Al", 0.8513, 0.0218, 0.9492], ["O", 0.1803, 0.254, 0.7372], ["O", 0.3413, 0.1665, 0.8693], ["O", 0.4401, 0.1825, 0.7354], ["O", 0.8526, 0.2668, 0.7469]]}, "structure_after_r2scan": {"lattice_angstrom": [[9.567, 5.524, 0.0], [-9.567, 5.524, 0.0], [0.0, 0.0, 46.02]], "sites_fractional": [["Ga", 0.9968, 0.4951, 0.6089], ["Ga", 0.1663, 0.8335, 0.6081], ["Ga", 0.9963, 0.9958, 0.6109], ["Ga", 0.1603, 0.3275, 0.6102], ["Ga", 0.3283, 0.6586, 0.6076], ["Ga", 0.3385, 0.1652, 0.6102], ["Ga", 0.5002, 0.4944, 0.6076], ["Ga", 0.6622, 0.8292, 0.6095], ["Ga", 0.494, 0.9943, 0.6092], ["Ga", 0.6663, 0.3319, 0.6113], ["Ga", 0.8414, 0.6643, 0.6133], ["Ga", 0.8255, 0.1594, 0.6096], ["N", 0.1643, 0.6646, 0.5954], ["N", 0.3336, 0.9995, 0.5946], ["N", 0.1668, 0.1625, 0.5977], ["N", 0.33, 0.4907, 0.5947], ["N", 0.4953, 0.8281, 0.5951], ["N", 0.5018, 0.3305, 0.5951], ["N", 0.6713, 0.6654, 0.5975], ["N", 0.8302, 0.9952, 0.596], ["N", 0.6624, 0.1636, 0.5965], ["N", 0.8315, 0.4974, 0.5962], ["N", 0.9978, 0.8326, 0.5959], ["N", 0.9932, 0.326, 0.5954], ["Ga", 0.1663, 0.6666, 0.5531], ["Ga", 0.3338, 0.0004, 0.5529], ["Ga", 0.1669, 0.1661, 0.5542], ["Ga", 0.3326, 0.4981, 0.5528], ["Ga", 0.4995, 0.8331, 0.553], ["Ga", 0.5005, 0.3326, 0.5531], ["Ga", 0.6687, 0.6671, 0.5541], ["Ga", 0.8333, 0.9995, 0.5535], ["Ga", 0.6663, 0.1669, 0.5537], ["Ga", 0.8327, 0.5001, 0.5539], ["Ga", 0.9989, 0.8331, 0.5537], ["Ga", 0.999, 0.3324, 0.5533], ["N", 0.0, 0.5, 0.5393], ["N", 0.1667, 0.8333, 0.5393], ["N", 0.0, 0.0, 0.5393], ["N", 0.1667, 0.3333, 0.5393], ["N", 0.3333, 0.6667, 0.5393], ["N", 0.3333, 0.1667, 0.5393], ["N", 0.5, 0.5, 0.5393], ["N", 0.6667, 0.8333, 0.5393], ["N", 0.5, 0.0, 0.5393], ["N", 0.6667, 0.3333, 0.5393], ["N", 0.8333, 0.6667, 0.5393], ["N", 0.8333, 0.1667, 0.5393], ["Ga", 0.0, 0.5, 0.4968], ["Ga", 0.1667, 0.8333, 0.4968], ["Ga", 0.0, 0.0, 0.4968], ["Ga", 0.1667, 0.3333, 0.4968], ["Ga", 0.3333, 0.6667, 0.4968], ["Ga", 0.3333, 0.1667, 0.4968], ["Ga", 0.5, 0.5, 0.4968], ["Ga", 0.6667, 0.8333, 0.4968], ["Ga", 0.5, 0.0, 0.4968], ["Ga", 0.6667, 0.3333, 0.4968], ["Ga", 0.8333, 0.6667, 0.4968], ["Ga", 0.8333, 0.1667, 0.4968], ["N", 0.1667, 0.6667, 0.4829], ["N", 0.3333, 1.0, 0.4829], ["N", 0.1667, 0.1667, 0.4829], ["N", 0.3333, 0.5, 0.4829], ["N", 0.5, 0.8333, 0.4829], ["N", 0.5, 0.3333, 0.4829], ["N", 0.6667, 0.6667, 0.4829], ["N", 0.8333, 1.0, 0.4829], ["N", 0.6667, 0.1667, 0.4829], ["N", 0.8333, 0.5, 0.4829], ["N", 0.0, 0.8333, 0.4829], ["N", 1.0, 0.3333, 0.4829], ["Ga", 0.1667, 0.6667, 0.4404], ["Ga", 0.3333, 1.0, 0.4404], ["Ga", 0.1667, 0.1667, 0.4404], ["Ga", 0.3333, 0.5, 0.4404], ["Ga", 0.5, 0.8333, 0.4404], ["Ga", 0.5, 0.3333, 0.4404], ["Ga", 0.6667, 0.6667, 0.4404], ["Ga", 0.8333, 1.0, 0.4404], ["Ga", 0.6667, 0.1667, 0.4404], ["Ga", 0.8333, 0.5, 0.4404], ["Ga", 0.0, 0.8333, 0.4404], ["Ga", 1.0, 0.3333, 0.4404], ["N", 0.0, 0.5, 0.4265], ["N", 0.1667, 0.8333, 0.4265], ["N", 0.0, 0.0, 0.4265], ["N", 0.1667, 0.3333, 0.4265], ["N", 0.3333, 0.6667, 0.4265], ["N", 0.3333, 0.1667, 0.4265], ["N", 0.5, 0.5, 0.4265], ["N", 0.6667, 0.8333, 0.4265], ["N", 0.5, 0.0, 0.4265], ["N", 0.6667, 0.3333, 0.4265], ["N", 0.8333, 0.6667, 0.4265], ["N", 0.8333, 0.1667, 0.4265], ["Ga", 0.0, 0.5, 0.3839], ["Ga", 0.1667, 0.8333, 0.3839], ["Ga", 0.0, 0.0, 0.3839], ["Ga", 0.1667, 0.3333, 0.3839], ["Ga", 0.3333, 0.6667, 0.3839], ["Ga", 0.3333, 0.1667, 0.3839], ["Ga", 0.5, 0.5, 0.3839], ["Ga", 0.6667, 0.8333, 0.3839], ["Ga", 0.5, 0.0, 0.3839], ["Ga", 0.6667, 0.3333, 0.3839], ["Ga", 0.8333, 0.6667, 0.3839], ["Ga", 0.8333, 0.1667, 0.3839], ["N", 0.1667, 0.6667, 0.37], ["N", 0.3333, 1.0, 0.37], ["N", 0.1667, 0.1667, 0.37], ["N", 0.3333, 0.5, 0.37], ["N", 0.5, 0.8333, 0.37], ["N", 0.5, 0.3333, 0.37], ["N", 0.6667, 0.6667, 0.37], ["N", 0.8333, 1.0, 0.37], ["N", 0.6667, 0.1667, 0.37], ["N", 0.8333, 0.5, 0.37], ["N", 0.0, 0.8333, 0.37], ["N", 1.0, 0.3333, 0.37], ["H", 0.3333, 1.0, 0.3479], ["H", 0.1667, 0.1667, 0.3479], ["H", 0.3333, 0.5, 0.3479], ["H", 0.5, 0.8333, 0.3479], ["H", 0.6667, 0.6667, 0.3479], ["H", 0.6667, 0.1667, 0.3479], ["H", 0.8333, 0.5, 0.3479], ["H", 0.0, 0.8333, 0.3479], ["H", 1.0, 0.3333, 0.3479], ["Ga", 0.0036, 0.503, 0.0021], ["Ga", 0.1702, 0.8349, 0.0005], ["Ga", 0.007, 0.0071, 0.0007], ["Ga", 0.1692, 0.341, 0.9977], ["Ga", 0.3364, 0.6734, 0.9994], ["Ga", 0.3326, 0.1687, 0.0011], ["Ga", 0.5001, 0.5016, 0.9991], ["Ga", 0.6643, 0.8353, 0.0015], ["Ga", 0.5008, 0.004, 1.0], ["Ga", 0.6697, 0.3336, 0.0003], ["Ga", 0.8391, 0.6761, 0.9957], ["Ga", 0.8341, 0.1692, 0.0023], ["N", 0.1699, 0.6689, 0.0148], ["N", 0.3333, 0.0022, 0.0147], ["N", 0.1693, 0.1752, 0.0137], ["N", 0.3341, 0.5052, 0.0136], ["N", 0.5005, 0.8381, 0.0145], ["N", 0.5027, 0.335, 0.0134], ["N", 0.672, 0.6704, 0.0124], ["N", 0.8368, 0.0015, 0.0142], ["N", 0.6674, 0.1669, 0.0151], ["N", 0.8342, 0.5073, 0.0126], ["N", 0.0027, 0.8374, 0.0129], ["N", 0.0026, 0.3354, 0.0144], ["Ga", 0.1679, 0.6672, 0.0567], ["Ga", 0.3334, 0.0001, 0.0566], ["Ga", 0.1672, 0.1686, 0.0563], ["Ga", 0.3329, 0.5006, 0.0558], ["Ga", 0.4994, 0.8338, 0.0566], ["Ga", 0.5005, 0.3337, 0.056], ["Ga", 0.6681, 0.6667, 0.0555], ["Ga", 0.8339, 0.0001, 0.0566], ["Ga", 0.6661, 0.1662, 0.0569], ["Ga", 0.8329, 0.5017, 0.0557], ["Ga", 0.9998, 0.8331, 0.0558], ["Ga", 0.0014, 0.3337, 0.0566], ["N", 0.0, 0.5, 0.0703], ["N", 0.1667, 0.8333, 0.0703], ["N", 0.0, 0.0, 0.0703], ["N", 0.1667, 0.3333, 0.0703], ["N", 0.3333, 0.6667, 0.0703], ["N", 0.3333, 0.1667, 0.0703], ["N", 0.5, 0.5, 0.0703], ["N", 0.6667, 0.8333, 0.0703], ["N", 0.5, 0.0, 0.0703], ["N", 0.6667, 0.3333, 0.0703], ["N", 0.8333, 0.6667, 0.0703], ["N", 0.8333, 0.1667, 0.0703], ["Ga", 0.0, 0.5, 0.1129], ["Ga", 0.1667, 0.8333, 0.1129], ["Ga", 0.0, 0.0, 0.1129], ["Ga", 0.1667, 0.3333, 0.1129], ["Ga", 0.3333, 0.6667, 0.1129], ["Ga", 0.3333, 0.1667, 0.1129], ["Ga", 0.5, 0.5, 0.1129], ["Ga", 0.6667, 0.8333, 0.1129], ["Ga", 0.5, 0.0, 0.1129], ["Ga", 0.6667, 0.3333, 0.1129], ["Ga", 0.8333, 0.6667, 0.1129], ["Ga", 0.8333, 0.1667, 0.1129], ["N", 0.1667, 0.6667, 0.1268], ["N", 0.3333, 1.0, 0.1268], ["N", 0.1667, 0.1667, 0.1268], ["N", 0.3333, 0.5, 0.1268], ["N", 0.5, 0.8333, 0.1268], ["N", 0.5, 0.3333, 0.1268], ["N", 0.6667, 0.6667, 0.1268], ["N", 0.8333, 1.0, 0.1268], ["N", 0.6667, 0.1667, 0.1268], ["N", 0.8333, 0.5, 0.1268], ["N", 0.0, 0.8333, 0.1268], ["N", 1.0, 0.3333, 0.1268], ["Ga", 0.1667, 0.6667, 0.1693], ["Ga", 0.3333, 1.0, 0.1693], ["Ga", 0.1667, 0.1667, 0.1693], ["Ga", 0.3333, 0.5, 0.1693], ["Ga", 0.5, 0.8333, 0.1693], ["Ga", 0.5, 0.3333, 0.1693], ["Ga", 0.6667, 0.6667, 0.1693], ["Ga", 0.8333, 1.0, 0.1693], ["Ga", 0.6667, 0.1667, 0.1693], ["Ga", 0.8333, 0.5, 0.1693], ["Ga", 0.0, 0.8333, 0.1693], ["Ga", 1.0, 0.3333, 0.1693], ["N", 0.0, 0.5, 0.1832], ["N", 0.1667, 0.8333, 0.1832], ["N", 0.0, 0.0, 0.1832], ["N", 0.1667, 0.3333, 0.1832], ["N", 0.3333, 0.6667, 0.1832], ["N", 0.3333, 0.1667, 0.1832], ["N", 0.5, 0.5, 0.1832], ["N", 0.6667, 0.8333, 0.1832], ["N", 0.5, 0.0, 0.1832], ["N", 0.6667, 0.3333, 0.1832], ["N", 0.8333, 0.6667, 0.1832], ["N", 0.8333, 0.1667, 0.1832], ["Ga", 0.0, 0.5, 0.2257], ["Ga", 0.1667, 0.8333, 0.2257], ["Ga", 0.0, 0.0, 0.2257], ["Ga", 0.1667, 0.3333, 0.2257], ["Ga", 0.3333, 0.6667, 0.2257], ["Ga", 0.3333, 0.1667, 0.2257], ["Ga", 0.5, 0.5, 0.2257], ["Ga", 0.6667, 0.8333, 0.2257], ["Ga", 0.5, 0.0, 0.2257], ["Ga", 0.6667, 0.3333, 0.2257], ["Ga", 0.8333, 0.6667, 0.2257], ["Ga", 0.8333, 0.1667, 0.2257], ["N", 0.1667, 0.6667, 0.2397], ["N", 0.3333, 1.0, 0.2397], ["N", 0.1667, 0.1667, 0.2397], ["N", 0.3333, 0.5, 0.2397], ["N", 0.5, 0.8333, 0.2397], ["N", 0.5, 0.3333, 0.2397], ["N", 0.6667, 0.6667, 0.2397], ["N", 0.8333, 1.0, 0.2397], ["N", 0.6667, 0.1667, 0.2397], ["N", 0.8333, 0.5, 0.2397], ["N", 0.0, 0.8333, 0.2397], ["N", 1.0, 0.3333, 0.2397], ["H", 0.3333, 1.0, 0.2618], ["H", 0.1667, 0.1667, 0.2618], ["H", 0.3333, 0.5, 0.2618], ["H", 0.5, 0.8333, 0.2618], ["H", 0.6667, 0.6667, 0.2618], ["H", 0.6667, 0.1667, 0.2618], ["H", 0.8333, 0.5, 0.2618], ["H", 0.0, 0.8333, 0.2618], ["H", 1.0, 0.3333, 0.2618], ["O", 0.4361, 0.4405, 0.7436], ["Ga", 0.6699, 0.1253, 0.8392], ["O", 0.4818, 0.9836, 0.6498], ["O", 0.6333, 0.4449, 0.8693], ["O", 0.5912, 0.6881, 0.8545], ["Ga", 0.6041, 0.8158, 0.925], ["Ga", 0.7303, 0.3325, 0.6867], ["O", 0.9257, 0.1823, 0.7046], ["Ga", 0.9686, 0.1228, 0.8257], ["O", 0.7934, 0.1123, 0.65], ["O", 0.2504, 0.5005, 0.9078], ["Ga", 0.146, 0.3434, 0.7776], ["Ga", 0.9697, 0.1549, 0.6673], ["Al", 0.4942, 0.0676, 0.722], ["O", 0.1123, 0.3157, 0.6495], ["O", 0.3591, 0.6984, 0.9588], ["O", 0.8482, 0.6741, 0.8285], ["Ga", 0.549, 0.9682, 0.7852], ["Ga", 0.9372, 0.3049, 0.8738], ["Al", 0.0191, 0.0882, 0.7519], ["O", 0.1967, 0.2009, 0.9113], ["Ga", 0.0372, 0.8746, 0.6712], ["Ga", 0.4852, 0.6386, 0.6619], ["O", 0.3745, 0.6267, 0.795], ["O", 0.3455, 0.679, 0.8653], ["O", 0.1657, 0.7113, 0.9124], ["O", 0.6704, 0.2925, 0.9612], ["O", 0.838, 0.9784, 0.7459], ["O", 0.6097, 0.3901, 0.7016], ["O", 0.6413, 0.1439, 0.6969], ["O", 0.319, 0.1523, 0.9611], ["Ga", 0.7419, 0.8158, 0.7681], ["O", 0.3161, 0.6045, 0.6461], ["O", 0.1152, 0.9034, 0.8026], ["Ga", 0.0155, 0.6489, 0.9404], ["O", 0.5522, 0.3124, 0.9151], ["O", 0.0164, 0.4931, 0.8621], ["Ga", 0.9926, 0.878, 0.8329], ["O", 0.8801, 0.7091, 0.9535], ["Ga", 0.2068, 0.7662, 0.7161], ["Ga", 0.2956, 0.4798, 0.8232], ["Ga", 0.1737, 0.5937, 0.8861], ["Ga", 0.2595, 0.6934, 0.776], ["O", 0.3475, 0.3076, 0.6937], ["O", 0.8446, 0.169, 0.9619], ["O", 0.1025, 0.4002, 0.8163], ["O", 0.1841, 0.8784, 0.6466], ["Al", 0.7683, 0.5732, 0.7934], ["O", 0.9767, 0.9949, 0.6524], ["O", 0.5997, 0.9357, 0.8486], ["Al", 0.9997, 0.3699, 0.7231], ["Ga", 0.2516, 0.14, 0.7194], ["O", 0.8616, 0.4604, 0.8027], ["O", 0.6829, 0.8779, 0.9622], ["Ga", 0.5142, 0.2544, 0.876], ["O", 0.6475, 0.1522, 0.8007], ["O", 0.3166, 0.3796, 0.7931], ["O", 0.8559, 0.4875, 0.919], ["O", 0.994, 0.4941, 0.9624], ["Ga", 0.7628, 0.3124, 0.7764], ["O", 0.6334, 0.9112, 0.7019], ["O", 0.6146, 0.8177, 0.6492], ["O", 0.4362, 0.597, 0.6994], ["Al", 0.1585, 0.4994, 0.6671], ["O", 0.1032, 0.9935, 0.7449], ["O", 0.8599, 0.1928, 0.8415], ["Al", 0.4924, 0.3445, 0.6693], ["Al", 0.0197, 0.503, 0.8222], ["O", 0.167, 0.8087, 0.9612], ["O", 0.0998, 0.8387, 0.8571], ["O", 0.1088, 0.4569, 0.7555], ["O", 0.5135, 0.636, 0.9119], ["Al", 0.4686, 0.5451, 0.7763], ["O", 0.3289, 0.0136, 0.9178], ["O", 0.0892, 0.2857, 0.8761], ["Al", 0.6273, 0.9831, 0.6673], ["O", 0.0091, 0.4955, 0.6483], ["O", 0.582, 0.0215, 0.7475], ["O", 0.3588, 0.9409, 0.7013], ["O", 0.9281, 0.2846, 0.9138], ["O", 0.4879, 0.8767, 0.9092], ["O", 0.0119, 0.1561, 0.7864], ["O", 0.6623, 0.3527, 0.6511], ["Al", 0.8871, 0.809, 0.9199], ["O", 0.5768, 0.701, 0.7515], ["O", 0.3455, 0.4246, 0.8576], ["Ga", 0.7193, 0.6248, 0.8568], ["Al", 0.4302, 0.5836, 0.8778], ["Ga", 0.8444, 0.3382, 0.9431], ["Al", 0.99, 0.6081, 0.6765], ["Ga", 0.2298, 0.9653, 0.8824], ["O", 0.6553, 0.8849, 0.7951], ["O", 0.9076, 0.4445, 0.7003], ["O", 0.6754, 0.4129, 0.7647], ["O", 0.1579, 0.422, 0.7012], ["O", 0.7848, 0.6669, 0.8966], ["O", 0.9052, 0.6841, 0.6517], ["O", 0.4764, 0.0063, 0.9603], ["Ga", 0.4827, 0.1671, 0.9424], ["Ga", 0.7561, 0.0766, 0.7265], ["O", 0.1962, 0.0319, 0.6871], ["O", 0.4926, 0.5103, 0.9605], ["O", 0.167, 0.6494, 0.6853], ["O", 0.1307, 0.7334, 0.7538], ["O", 0.3544, 0.9324, 0.8572], ["Ga", 0.2319, 0.853, 0.8242], ["Al", 0.4521, 0.865, 0.8715], ["O", 0.6403, 0.1974, 0.8707], ["O", 0.3938, 0.1769, 0.6492], ["O", 0.0117, 0.031, 0.9593], ["O", 0.0654, 0.9176, 0.9124], ["Al", 0.3079, 0.4165, 0.7146], ["Al", 0.542, 0.3654, 0.7375], ["Ga", 0.0533, 0.8344, 0.7655], ["O", 0.8043, 0.9162, 0.9166], ["O", 0.5062, 0.4913, 0.6484], ["Al", 0.2125, 0.2302, 0.8696], ["O", 0.8493, 0.9219, 0.8311], ["O", 0.6145, 0.5826, 0.798], ["O", 0.1872, 0.3735, 0.9576], ["Al", 0.7053, 0.4813, 0.9062], ["O", 0.3466, 0.7417, 0.7385], ["O", 0.151, 0.6667, 0.812], ["Al", 0.1751, 0.0644, 0.9353], ["Ga", 0.1165, 0.3125, 0.9186], ["Ga", 0.3312, 0.8507, 0.9379], ["O", 0.3671, 0.8829, 0.7943], ["Ga", 0.5023, 0.7546, 0.7225], ["Al", 0.3303, 0.0053, 0.6665], ["O", 0.8583, 0.7367, 0.7712], ["Al", 0.6644, 0.8368, 0.8312], ["Ga", 0.3617, 0.5397, 0.9432], ["O", 0.1015, 0.1001, 0.8435], ["O", 0.0241, 0.7537, 0.7008], ["Al", 0.8486, 0.0206, 0.9493], ["O", 0.1676, 0.244, 0.7377], ["O", 0.3296, 0.1598, 0.8686], ["O", 0.43, 0.1755, 0.7356], ["O", 0.8398, 0.2595, 0.7471]]}, "definitions": "The barrier for holes is the channel's valence edge less the insulator's, and that for electrons is the insulator's conduction edge less the channel's. By our own rule, the glass's valence edge passes over one filled level for every 20 anions, which in oxides usually puts it 0.2 to 0.7 eV under the highest, and with nitrogen can put it further. Its conduction edge passes over up to as many empty levels that are spread over fewer than ten atoms.", "run_times": ["r²SCAN and HSE06 on the channel's crystal (4 atoms): 11 s on 16 vCPUs (Intel Xeon).", "melt, quench and vibrations of the glass with PET-MAD, 6 runs (125 atoms): 1,431 to 3,516 s each on 4 vCPUs (AMD EPYC, Intel Xeon).", "r²SCAN relaxation of the glass in the DFT code, 6 runs (125 atoms): 185 to 654 s each on 16 vCPUs (AMD EPYC, Intel Xeon).", "levels of the glass in the DFT code, once with HSE06 and twice with dielectric-dependent PBE0, 6 runs (125 atoms): 289 to 630 s each on 16 vCPUs (AMD EPYC, Intel Xeon).", "melt and quench of the insulator on the channel with PET-MAD, 10 runs (307 atoms): 743 to 2,523 s each on 16 vCPUs (AMD EPYC, Intel Xeon).", "r²SCAN relaxation of the stack in the DFT code, 10 runs (397 atoms): 287 to 835 s each on 16 vCPUs (AMD EPYC, Intel Xeon)."]}